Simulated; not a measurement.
{"series": "The ions of YH₃₋ₙ(NH2)ₙ, in the gas", "what_changes": "the number of H ligands that NH2 replaces, n", "about": "These values are gathered from the members' own records, and the series may have further members that aren't given here. A pair of members is compared in the methods that have both. The methods disagree on it if two put it in opposite orders, each by more than any stated margin, and it's otherwise too close to tell if one is within that margin. Signs are counted likewise. A percentage is null where the mean size is within the margin. Agreement between methods doesn't show that they're right.", "quantities": [{"quantity": "the vertical ionisation energy, in eV", "methods_and_checks": ["Single points in PySCF, in a triple-zeta basis with diffuse functions (quadruple zeta for CCSD(T)), on ωB97X-D3(BJ) structures, with a shared spin–orbit shift and, unless the value is vertical, zero-point energy. A member may never have been made. The check that follows covers only the members that are marked as within it. On 24 measured vertical ionisation energies of transition metals' compounds (d⁰ and d¹⁰ halides and oxides, metallocenes and two carbonyls), ωB97M-V is off by a mean of 0.22 eV (2.3%), which passes the limit of 5% that was set beforehand, as do its trends."], "members": [{"member": "YH3", "ωB97M-V": 9.6, "PBE0-D3(BJ)": 9.22, "r²SCAN-D4": 9.03, "B2GP-PLYP-D3(BJ)": 9.44, "CCSD(T)": 9.58}, {"member": "YH2(NH2)", "ωB97M-V": 9.14, "PBE0-D3(BJ)": 8.78, "r²SCAN-D4": 8.57, "B2GP-PLYP-D3(BJ)": 8.96, "CCSD(T)": 9.13}, {"member": "Y(NH2)3", "ωB97M-V": 8.73, "PBE0-D3(BJ)": 8.08, "r²SCAN-D4": 7.74, "B2GP-PLYP-D3(BJ)": 8.48, "CCSD(T)": 8.75}], "agreement": {"margin": 0.05, "all methods": {"on_each_member's_sign": {"agree": 3, "disagree": 0}, "on_each_pair's_order": {"agree": 3, "disagree": 0}}, "PBE0-D3(BJ) against ωB97M-V": {"on_each_member's_sign": {"agree": 3, "disagree": 0}, "on_each_pair's_order": {"agree": 3, "disagree": 0}, "mean_difference": -0.463, "mean_absolute_difference_as_percent_of_the_mean_size": 5.1, "mean_absolute_difference_in_changes_between_members_as_percent_of_their_mean_size": 33.3}, "r²SCAN-D4 against ωB97M-V": {"on_each_member's_sign": {"agree": 3, "disagree": 0}, "on_each_pair's_order": {"agree": 3, "disagree": 0}, "mean_difference": -0.71, "mean_absolute_difference_as_percent_of_the_mean_size": 7.8, "mean_absolute_difference_in_changes_between_members_as_percent_of_their_mean_size": 48.3}, "B2GP-PLYP-D3(BJ) against ωB97M-V": {"on_each_member's_sign": {"agree": 3, "disagree": 0}, "on_each_pair's_order": {"agree": 3, "disagree": 0}, "mean_difference": -0.197, "mean_absolute_difference_as_percent_of_the_mean_size": 2.1, "mean_absolute_difference_in_changes_between_members_as_percent_of_their_mean_size": 10.3}, "CCSD(T) against ωB97M-V": {"on_each_member's_sign": {"agree": 3, "disagree": 0}, "on_each_pair's_order": {"agree": 3, "disagree": 0}, "mean_difference": -0.00333, "mean_absolute_difference_as_percent_of_the_mean_size": 0.2, "mean_absolute_difference_in_changes_between_members_as_percent_of_their_mean_size": 4.6}}}, {"quantity": "the adiabatic ionisation energy, in eV", "methods_and_checks": ["Single points in PySCF, in a triple-zeta basis with diffuse functions (quadruple zeta for CCSD(T)), on ωB97X-D3(BJ) structures, with a shared spin–orbit shift and, unless the value is vertical, zero-point energy. A member may never have been made. Each ion has the lowest form that any start reached. Other isomers weren't searched for, and may lie lower. The check that follows covers only the members that are marked as within it. On 23 measured adiabatic ionisation energies of transition metals' compounds (small oxides, carbonyls, Cp compounds and three monofluorides), ωB97M-V is off by a mean of 0.22 eV (2.9%), which passes the limit of 5% that was set beforehand, as do its trends."], "members": [{"member": "YH3", "note": "YH3⁺ has 1 new H–H contact at a bonding distance (0.78 Å). So this value isn't comparable with an intact ion's.", "ωB97M-V": 7.47, "PBE0-D3(BJ)": 7.31, "r²SCAN-D4": 7.27, "B2GP-PLYP-D3(BJ)": 7.4, "CCSD(T)": 7.56}, {"member": "YH2(NH2)", "note": "YH2(NH2)⁺ has 1 new N–H contact at a bonding distance (1.02 Å). So this value isn't comparable with an intact ion's.", "ωB97M-V": 6.93, "PBE0-D3(BJ)": 6.74, "r²SCAN-D4": 6.77, "B2GP-PLYP-D3(BJ)": 6.82, "CCSD(T)": 6.96}, {"member": "Y(NH2)3", "ωB97M-V": 8.08, "PBE0-D3(BJ)": 7.8, "r²SCAN-D4": 7.63, "B2GP-PLYP-D3(BJ)": 8.05, "CCSD(T)": 8.16}], "agreement": {"margin": 0.05, "all methods": {"on_each_member's_sign": {"agree": 3, "disagree": 0}, "on_each_pair's_order": {"agree": 3, "disagree": 0}}, "PBE0-D3(BJ) against ωB97M-V": {"on_each_member's_sign": {"agree": 3, "disagree": 0}, "on_each_pair's_order": {"agree": 3, "disagree": 0}, "mean_difference": -0.21, "mean_absolute_difference_as_percent_of_the_mean_size": 2.8, "mean_absolute_difference_in_changes_between_members_as_percent_of_their_mean_size": 10.4}, "r²SCAN-D4 against ωB97M-V": {"on_each_member's_sign": {"agree": 3, "disagree": 0}, "on_each_pair's_order": {"agree": 3, "disagree": 0}, "mean_difference": -0.27, "mean_absolute_difference_as_percent_of_the_mean_size": 3.6, "mean_absolute_difference_in_changes_between_members_as_percent_of_their_mean_size": 25.2}, "B2GP-PLYP-D3(BJ) against ωB97M-V": {"on_each_member's_sign": {"agree": 3, "disagree": 0}, "on_each_pair's_order": {"agree": 3, "disagree": 0}, "mean_difference": -0.07, "mean_absolute_difference_as_percent_of_the_mean_size": 0.9, "mean_absolute_difference_in_changes_between_members_as_percent_of_their_mean_size": 7.0}, "CCSD(T) against ωB97M-V": {"on_each_member's_sign": {"agree": 3, "disagree": 0}, "on_each_pair's_order": {"agree": 3, "disagree": 0}, "mean_difference": 0.0667, "mean_absolute_difference_as_percent_of_the_mean_size": 0.9, "mean_absolute_difference_in_changes_between_members_as_percent_of_their_mean_size": 5.2}}}, {"quantity": "the adiabatic electron affinity, in eV", "methods_and_checks": ["Single points in PySCF, in a triple-zeta basis with diffuse functions (quadruple zeta for CCSD(T)), on ωB97X-D3(BJ) structures, with a shared spin–orbit shift and, unless the value is vertical, zero-point energy. A member may never have been made. Each ion has the lowest form that any start reached. Other isomers weren't searched for, and may lie lower. The check that follows covers only the members that are marked as within it. On 36 measured adiabatic electron affinities of transition metals' compounds (mostly oxides and carbonyls, with only two halides), ωB97M-V is off by a mean of 0.20 eV (9.8%), which passes the limit of 12% that was set beforehand, as do its trends."], "members": [{"member": "YH3", "ωB97M-V": 0.72, "PBE0-D3(BJ)": 0.9, "r²SCAN-D4": 0.97, "B2GP-PLYP-D3(BJ)": 0.84, "CCSD(T)": 0.89}, {"member": "YH2(NH2)", "ωB97M-V": 0.47, "PBE0-D3(BJ)": 0.65, "r²SCAN-D4": 0.69, "B2GP-PLYP-D3(BJ)": 0.59, "CCSD(T)": 0.65}, {"member": "Y(NH2)3", "ωB97M-V": 0.12, "PBE0-D3(BJ)": 0.27, "r²SCAN-D4": 0.3, "B2GP-PLYP-D3(BJ)": 0.24, "CCSD(T)": 0.32}], "agreement": {"margin": 0.05, "all methods": {"on_each_member's_sign": {"agree": 3, "disagree": 0}, "on_each_pair's_order": {"agree": 3, "disagree": 0}}, "PBE0-D3(BJ) against ωB97M-V": {"on_each_member's_sign": {"agree": 3, "disagree": 0}, "on_each_pair's_order": {"agree": 3, "disagree": 0}, "mean_difference": 0.17, "mean_absolute_difference_as_percent_of_the_mean_size": 38.9, "mean_absolute_difference_in_changes_between_members_as_percent_of_their_mean_size": 5.0}, "r²SCAN-D4 against ωB97M-V": {"on_each_member's_sign": {"agree": 3, "disagree": 0}, "on_each_pair's_order": {"agree": 3, "disagree": 0}, "mean_difference": 0.217, "mean_absolute_difference_as_percent_of_the_mean_size": 49.6, "mean_absolute_difference_in_changes_between_members_as_percent_of_their_mean_size": 11.7}, "B2GP-PLYP-D3(BJ) against ωB97M-V": {"on_each_member's_sign": {"agree": 3, "disagree": 0}, "on_each_pair's_order": {"agree": 3, "disagree": 0}, "mean_difference": 0.12, "mean_absolute_difference_as_percent_of_the_mean_size": 27.5, "mean_absolute_difference_in_changes_between_members_as_percent_of_their_mean_size": 0.0}, "CCSD(T) against ωB97M-V": {"on_each_member's_sign": {"agree": 3, "disagree": 0}, "on_each_pair's_order": {"agree": 3, "disagree": 0}, "mean_difference": 0.183, "mean_absolute_difference_as_percent_of_the_mean_size": 42.0, "mean_absolute_difference_in_changes_between_members_as_percent_of_their_mean_size": 5.0}}}, {"quantity": "the peak of the total cross section for ionisation by electrons, in Å²", "methods_and_checks": ["The binary-encounter-Bethe (BEB) model, on PySCF's Hartree–Fock orbitals with its threshold moved to DFT's ionisation energy, or on G₀W₀'s levels from ωB97X-D3(BJ). Both have core potentials beyond Ne. On 1 measured peak cross section of a transition metal's compound, BEB on Hartree–Fock's levels is off by 0.30 Å² (2.0%), but that is too few to judge."], "members": [{"member": "YH3", "BEB on Hartree–Fock's levels": 6.95, "BEB on G₀W₀'s levels": 7.14}, {"member": "YH2(NH2)", "BEB on Hartree–Fock's levels": 8.51, "BEB on G₀W₀'s levels": 9.28}, {"member": "Y(NH2)3", "BEB on Hartree–Fock's levels": 12.6, "BEB on G₀W₀'s levels": 14.2}], "agreement": {"BEB on G₀W₀'s levels against BEB on Hartree–Fock's levels": {"on_each_member's_sign": {"agree": 3, "disagree": 0}, "on_each_pair's_order": {"agree": 3, "disagree": 0}, "mean_difference": 0.853, "mean_absolute_difference_as_percent_of_the_mean_size": 9.1, "mean_absolute_difference_in_changes_between_members_as_percent_of_their_mean_size": 25.0}}}, {"quantity": "the mean static electronic polarisability, in Å³", "methods_and_checks": ["ωB97M-V without its VV10 term, in PySCF, with all electrons in x2c-TZVPPall and diffuse functions. The polarisability is the electronic part alone, from the dipole in small static fields. The check that follows covers only the members that are marked as within it. On 16 measured polarisabilities (of hydrides, halides, three metallocenes and OsO4), ωB97M-V is off by a mean of 0.31 Å³ (3.6%), which passes the limit of 6% that was set beforehand, as do its trends."], "members": [{"member": "YH3", "ωB97M-V": 7.7}, {"member": "YH2(NH2)", "ωB97M-V": 8.84}, {"member": "Y(NH2)3", "ωB97M-V": 10.6}]}]}